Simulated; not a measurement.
{"formula": "LaMgCu2", "space_group": "P6_3/mmc", "property": "vacancy", "of": {"defect": "Cu vacancy", "charge": 0}, "method": {"name": "r²SCAN supercell, relaxed in a fixed cell", "program": "dft", "known_error": "In 25 pure metals the vacancy's energy was 0.3 eV from the measured one on average and up to 1.1 eV off; no alloy or metallic compound was checked, and of magnetic compounds only two oxides, whose O vacancies were 0.3 and 0.9 eV too high."}, "notes": ["It is in a supercell of 56 atoms that repeats every 10.3 Å.", "In the compound the chemical potential of Cu is at most its element's, and wherever it is lower, the vacancy costs less by as much."], "caution": "Some of these results are doubtful; see the notes after them.", "values": {"formation_energy_with_its_atom_put_in_its_element_eV": 0.48, "the_same_with_no_atom_moved_eV": 0.58, "element_as": "fcc Cu (space group Fm-3m)", "change_of_net_moment_muB": null}, "structure": {"cell": {"a": 4.555, "c": 9.288}, "sites": [["La", "2c", "1/3", "2/3", 0.25], ["Mg", "2a", 0, 0, 0], ["Cu", "4f", "1/3", "2/3", 0.5601]], "relaxed_in": "r²SCAN", "starting_structure": "a calculated one from the Materials Project"}, "ground_state": {"method": "r²SCAN", "program": "dft", "energy_above_hull_meV_per_atom": 29, "magnetic_order": "none"}, "notes_on_the_results": {"notes": ["Relaxing moves the nearest atoms: 3 Mg by 0.06 Å inwards; 3 Cu by 0.12 Å outwards; 4 La by 0.01 Å outwards on average.", "A learned potential (PET-OMat) gave DFT its first guess, and found no other low minimum by pushing the atoms around this vacancy.", "It came out with a moment of 1.9 μB, which isn't settled, since r²SCAN gives false moments to some non-magnetic metals.", "The remaining notes are on the crystal's structure and ground state.", "Learned potentials relaxed some other structures of this formula and put them higher, and DFT didn't calculate them, so one may still be lower.", "No moments are counted, by the atomic spheres and the net moment, but the run that gives the ground state's energy is spin-polarised, which the real crystal may not be. Its spin density's absolute value adds up to 0.09 μB per atom. Other results here may be for a state without spin."]}, "run_times": {"this_property": ["The learned potential PET-OMat, relaxations of a supercell with a vacancy (55 atoms, 1 defect position): 41 s on 16 vCPUs (AMD EPYC).", "r²SCAN relaxation in a fixed cell, 2 runs (55 atoms, 18 k-points): 74 s (4 steps) and 3.7 min (spin-polarised, 2 steps) on 16 vCPUs (AMD EPYC).", "r²SCAN relaxation in a fixed cell (56 atoms, 18 k-points, 4 steps): 5 s on one H100 GPU.", "r²SCAN single point, 4 runs: from 4 s (8 atoms, 1,050 k-points) to 45 s (55 atoms, 150 k-points, spin-polarised) on one H100 GPU, summing to 67 s.", "r²SCAN single point (8 atoms, 126 k-points): 21 s on 4 vCPUs (Intel Xeon 6975P-C).", "r²SCAN single point, 3 runs (55 atoms, 18 k-points, spin-polarised): 3.9 to 12 min each on 16 vCPUs, summing to 20 min.", "Together these used 6.9 vCPU-hours and 72 s of an H100.", "Its runs, timed or not, include those on the perfect crystal, but not any shared ones behind its element's energy."]}}